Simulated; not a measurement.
{"material": "amorphous SiO₂/largely crystalline HfO₂ with an oxide layer of 50% Ta and 50% Tl", "family": "dipole layers between amorphous silica and largely crystalline hafnia", "design": {"dopant": "Tl", "codopant": "Ta", "share": 50}, "added_cations_1e14_per_cm2": {"Ta": 3.63, "Tl": 3.63}, "method": "Learned potentials made this structure. NEP89 quenched the two films, and PET-MAD relaxed them, and then, with every mass set to 25 u, melted the middle of the stack at 5000 K, held it at 3200 K for 4.5 ps, cooled it to 1400 K in 9 ps and then to 100 K, and relaxed it. r²SCAN at 500 eV (PAW, Γ point, dipole correction) then relaxed it for up to 12 steps, towards 0.12 eV/Å. Atoms tagged 0 stayed where the potentials put them, and those tagged 2 moved as one body. The undoped stacks' and crystalline oxides' values were calculated beforehand in the DFT code, with the same PAW files. A threshold shift is the vacuum step of a blank, which is the same stack with a layer of HfO₂, less this stack's.", "check_against_measurements": "This method missed its check: for six elements, differences between mean shifts were 0.32 V off, where 0.25 was allowed and predicting no change gives 0.44. That supports a large change's direction, and not its size. The other quantities are unchecked. No measured shift was compared for Tl.", "limits": "There is no silicon channel, gate metal or fixed charge, and the layer was put at the interface by hand. The potentials have no explicit long-range electrostatics. PET-MAD's energies favour large dipoles more than r²SCAN's do, so it probably exaggerates differences between layers. The slab's free faces can set its gap. The melt's height is fixed by an assumed volume for each oxide, which the added thickness mostly repeats.", "note": "This is one small glass. Its step scatters from glass to glass by 0.6 to 1.2 V, depending on the layer, so only the mean of many is a prediction. A state's shares are as the DFT code divides it among the atoms, and another division would give other shares.", "zero_of_the_shifts": "The blank only adds HfO₂ to HfO₂, which should shift nothing, yet its vacuum step lies 0.26 ± 0.05 V from that of the stack with no layer, for an unknown cause. So the zero of these shifts is unsure by about that much, and those from the blank were mostly more negative than the measured ones.", "threshold_shift_of_all_cells_V": {"mean": -0.627, "standard_error": 0.073, "cells": 128, "mean_from_the_stack_with_no_layer": -0.362}, "r2SCAN": {"vacuum_step_hafnia_less_silica_eV": -0.2, "slab_gap_eV": 3.608, "highest_filled_state_shares": {"Si": 0.0, "O": 0.8, "Hf": 0.03, "Ta": 0.01, "Tl": 0.15}, "lowest_empty_state_shares": {"Si": 0.01, "O": 0.37, "Hf": 0.05, "Ta": 0.09, "Tl": 0.47}, "threshold_shift_V": -1.713, "largest_force_left_eV_per_angstrom": 0.115, "dopants": {"Ta": {"effective_coordination_number": 4.66, "oxygen_bond_angstrom": 1.913, "share_of_its_oxygens_on_Si": 0.33, "share_of_its_oxygens_on_Hf": 0.5}, "Tl": {"effective_coordination_number": 4.55, "oxygen_bond_angstrom": 2.782, "share_of_its_oxygens_on_Si": 0.57, "share_of_its_oxygens_on_Hf": 0.33}}, "Si_O_Si_bridges": 46, "oxygens_on_one_Si": 6, "O_O_bonds": 0}, "structure_from_the_learned_potentials": {"cell_angstrom": [10.5, 10.5, 29.0], "elements": "Si Si O O O O Si Si O Si Si Si O O Si O O O O O Si Si Si O Si Si O O Si Si O Si O O O O O Si Si O O O O O O O O O O O Si O Si O O O Si O O O Si O O O O O O O O Si Si O O O O O O O O Hf Hf O Hf Hf O O Hf O O Hf Hf O O O Hf O O O O O O O Hf O O Hf Hf Hf Hf O O Hf Hf O O O Hf Hf O O O O O O Hf O O Hf Hf O O O O Hf O O Hf O O O Hf O Hf O Ta O Tl O Tl Ta Ta Tl O O O O O O O O O Ta Tl O", "tags": "01010001011101111101010101100000111011110001101110110101101000011001101012222211222222211221121212121111111222211221222111212212121221111122111111111111111111111111", "positions_angstrom": [[0.085, 1.847, 6.072], [1.09, 8.168, 9.07], [5.733, 1.923, 8.735], [1.532, 3.513, 11.258], [9.48, 2.924, 5.441], [9.494, 8.159, 6.012], [8.336, 3.964, 6.068], [1.318, 9.797, 13.88], [6.788, 7.422, 5.782], [3.117, 3.424, 11.16], [6.92, 1.678, 9.847], [3.861, 0.589, 12.427], [6.843, 3.628, 5.493], [3.147, 7.409, 11.745], [3.342, 8.659, 10.722], [3.75, 4.796, 11.82], [10.448, 7.701, 18.391], [0.23, 9.414, 12.722], [8.656, 5.58, 5.964], [9.174, 7.293, 12.792], [0.212, 9.227, 6.363], [10.451, 3.798, 11.156], [4.4, 2.756, 8.34], [9.596, 2.603, 11.872], [8.275, 7.118, 6.444], [8.904, 7.331, 9.56], [1.794, 8.991, 10.276], [4.267, 8.167, 5.001], [3.259, 9.254, 5.751], [3.869, 7.798, 8.119], [1.657, 8.867, 5.64], [5.261, 3.991, 5.754], [7.424, 1.658, 13.036], [8.253, 6.139, 10.441], [1.819, 8.411, 14.589], [4.216, 2.88, 5.129], [3.924, 10.077, 11.163], [6.746, 0.115, 12.45], [8.542, 5.871, 12.129], [3.639, 3.375, 9.618], [1.594, 2.156, 5.523], [10.28, 0.24, 5.876], [2.362, 7.375, 8.547], [4.458, 8.116, 9.598], [2.602, 0.076, 13.268], [8.092, 7.309, 8.064], [8.364, 1.544, 9.105], [3.631, 2.122, 11.926], [7.099, 3.009, 10.806], [3.715, 9.208, 7.322], [8.012, 2.891, 12.209], [9.005, 8.658, 10.553], [5.203, 6.975, 5.68], [7.996, 4.385, 12.833], [8.313, 3.641, 7.648], [8.216, 9.866, 12.807], [9.286, 8.814, 12.21], [0.012, 2.103, 7.674], [10.473, 7.026, 9.289], [4.516, 6.73, 7.12], [3.172, 1.799, 5.8], [5.078, 5.465, 5.054], [3.427, 1.845, 7.411], [10.1, 5.201, 11.84], [10.012, 3.722, 9.6], [3.462, 0.288, 5.244], [4.916, 3.97, 7.367], [5.279, 0.621, 13.183], [6.65, 0.428, 10.817], [9.313, 2.744, 8.542], [3.356, 6.118, 12.68], [0.502, 9.185, 7.982], [8.057, 9.428, 20.198], [4.232, 4.266, 22.186], [1.756, 2.51, 23.944], [4.565, 6.015, 23.998], [9.815, 2.508, 23.999], [1.756, 6.013, 23.945], [5.562, 2.521, 20.021], [9.4, 5.978, 18.818], [3.122, 9.512, 22.471], [7.005, 9.514, 23.943], [5.71, 7.761, 23.573], [0.458, 4.258, 23.574], [4.232, 0.763, 22.187], [1.704, 7.763, 21.985], [0.457, 7.759, 23.572], [8.248, 0.861, 18.43], [5.276, 0.795, 18.187], [0.461, 0.759, 23.574], [8.373, 9.511, 22.471], [0.639, 6.1, 16.129], [5.532, 6.09, 19.823], [9.485, 0.76, 22.186], [4.016, 2.555, 18.614], [6.955, 7.759, 21.986], [3.053, 2.242, 16.526], [1.756, 9.511, 23.944], [0.122, 2.194, 16.924], [7.006, 6.014, 23.945], [4.505, 6.626, 13.726], [0.192, 9.433, 20.27], [6.69, 4.24, 19.777], [8.079, 4.271, 18.286], [2.766, 4.277, 18.389], [1.424, 7.754, 19.9], [1.457, 4.247, 19.912], [3.121, 6.015, 22.471], [5.707, 0.762, 23.573], [4.564, 9.512, 23.998], [7.002, 2.511, 23.943], [3.936, 9.591, 18.463], [9.332, 9.434, 18.531], [9.815, 6.009, 23.996], [1.705, 4.262, 21.988], [3.584, 6.152, 16.407], [8.372, 2.509, 22.472], [8.372, 6.01, 22.471], [4.562, 2.515, 23.999], [8.29, 9.367, 16.659], [2.878, 2.645, 20.368], [5.521, 9.51, 19.991], [9.482, 4.258, 22.187], [8.07, 2.588, 20.313], [3.122, 2.514, 22.471], [6.954, 0.761, 21.987], [0.46, 0.035, 18.074], [5.707, 4.263, 23.574], [9.406, 2.638, 18.496], [6.952, 4.263, 21.988], [8.066, 5.975, 20.357], [1.705, 0.764, 21.986], [9.483, 7.761, 22.184], [6.611, 7.81, 19.89], [2.889, 7.736, 18.47], [0.051, 4.395, 18.422], [6.697, 0.796, 19.794], [5.26, 4.214, 18.123], [4.233, 7.764, 22.184], [9.815, 9.509, 23.998], [1.306, 0.588, 19.99], [0.305, 6.028, 20.281], [3.944, 5.924, 18.492], [2.799, 9.511, 20.289], [1.724, 0.898, 16.688], [5.939, 8.985, 15.183], [6.729, 1.039, 15.829], [7.891, 7.46, 18.278], [5.922, 5.459, 9.888], [6.923, 8.116, 16.554], [2.108, 6.718, 15.379], [4.744, 3.971, 15.414], [0.855, 0.316, 15.049], [7.162, 6.771, 15.265], [2.178, 5.716, 13.727], [2.932, 9.896, 16.702], [6.041, 8.966, 12.467], [5.456, 8.077, 17.85], [0.305, 2.369, 19.93], [2.717, 0.902, 18.604], [2.829, 5.966, 20.304], [6.134, 7.584, 13.685], [10.368, 3.798, 15.044], [6.934, 6.43, 12.479]]}, "structure_after_r2SCAN": {"cell_angstrom": [10.5, 10.5, 29.0], "elements": "Si Si O O O O Si Si O Si Si Si O O Si O O O O O Si Si Si O Si Si O O Si Si O Si O O O O O Si Si O O O O O O O O O O O Si O Si O O O Si O O O Si O O O O O O O O Si Si O O O O O O O O Hf Hf O Hf Hf O O Hf O O Hf Hf O O O Hf O O O O O O O Hf O O Hf Hf Hf Hf O O Hf Hf O O O Hf Hf O O O O O O Hf O O Hf Hf O O O O Hf O O Hf O O O Hf O Hf O Ta O Tl O Tl Ta Ta Tl O O O O O O O O O Ta Tl O", "tags": "01010001011101111101010101100000111011110001101110110101101000011001101012222211222222211221121212121111111222211221222111212212121221111122111111111111111111111111", "positions_angstrom": [[0.085, 1.847, 6.072], [1.092, 8.177, 9.075], [5.733, 1.923, 8.735], [1.468, 3.326, 11.209], [9.48, 2.924, 5.441], [9.494, 8.159, 6.012], [8.336, 3.964, 6.068], [1.074, 10.06, 13.729], [6.788, 7.422, 5.782], [3.048, 3.446, 11.122], [6.911, 1.655, 9.836], [3.764, 0.695, 12.416], [6.843, 3.628, 5.493], [3.132, 7.546, 11.779], [3.333, 8.752, 10.715], [3.509, 4.901, 11.7], [9.748, 7.847, 18.348], [0.035, 9.704, 12.522], [8.656, 5.58, 5.964], [9.41, 7.311, 12.651], [0.212, 9.227, 6.363], [10.412, 3.714, 11.162], [4.4, 2.756, 8.34], [9.525, 2.537, 11.851], [8.275, 7.118, 6.444], [8.869, 7.346, 9.567], [1.781, 9.03, 10.252], [4.267, 8.167, 5.001], [3.259, 9.254, 5.751], [3.869, 7.798, 8.119], [1.657, 8.867, 5.64], [5.261, 3.991, 5.754], [7.376, 1.579, 12.985], [8.269, 6.129, 10.46], [1.517, 8.65, 14.404], [4.216, 2.88, 5.129], [3.809, 10.223, 11.12], [6.604, 0.044, 12.401], [8.631, 5.884, 12.138], [3.617, 3.38, 9.598], [1.594, 2.156, 5.523], [10.28, 0.24, 5.876], [2.362, 7.375, 8.547], [4.44, 8.173, 9.598], [2.425, 0.312, 13.215], [8.092, 7.309, 8.064], [8.362, 1.541, 9.103], [3.698, 2.257, 11.962], [7.044, 2.979, 10.799], [3.715, 9.208, 7.322], [7.952, 2.856, 12.2], [8.843, 8.703, 10.507], [5.203, 6.975, 5.68], [7.956, 4.379, 12.764], [8.313, 3.641, 7.648], [7.971, 9.65, 12.879], [9.192, 8.844, 12.148], [0.012, 2.103, 7.674], [10.454, 7.073, 9.349], [4.516, 6.73, 7.12], [3.172, 1.799, 5.8], [5.078, 5.465, 5.054], [3.427, 1.845, 7.411], [10.133, 5.123, 11.864], [9.972, 3.731, 9.606], [3.462, 0.288, 5.244], [4.916, 3.97, 7.367], [5.187, 0.603, 13.166], [6.622, 0.384, 10.775], [9.313, 2.744, 8.542], [3.235, 6.195, 12.637], [0.502, 9.185, 7.982], [7.292, 9.613, 20.186], [3.432, 4.436, 22.154], [0.956, 2.68, 23.911], [3.765, 6.186, 23.965], [9.015, 2.678, 23.966], [0.956, 6.183, 23.912], [4.795, 2.699, 20.028], [8.656, 6.15, 18.804], [2.322, 9.682, 22.438], [6.205, 9.684, 23.91], [4.91, 7.932, 23.54], [-0.342, 4.428, 23.541], [3.432, 0.934, 22.154], [0.904, 7.933, 21.953], [-0.343, 7.929, 23.54], [7.556, 1.021, 18.431], [4.565, 0.984, 18.176], [-0.339, 0.929, 23.541], [7.573, 9.681, 22.438], [0.202, 6.327, 15.867], [4.783, 6.287, 19.756], [8.685, 0.93, 22.153], [3.282, 2.714, 18.616], [6.155, 7.929, 21.953], [2.304, 2.415, 16.524], [0.956, 9.681, 23.911], [-0.658, 2.283, 16.841], [6.206, 6.184, 23.913], [4.518, 6.45, 13.599], [-0.57, 9.612, 20.237], [5.946, 4.413, 19.75], [7.333, 4.446, 18.254], [2.032, 4.447, 18.353], [0.693, 7.912, 19.857], [0.699, 4.416, 19.865], [2.321, 6.185, 22.439], [4.907, 0.932, 23.541], [3.764, 9.682, 23.965], [6.202, 2.681, 23.91], [3.235, 9.77, 18.454], [8.619, 9.592, 18.548], [9.015, 6.179, 23.963], [0.905, 4.432, 21.955], [3.1, 6.362, 16.372], [7.572, 2.679, 22.439], [7.572, 6.18, 22.438], [3.762, 2.685, 23.966], [7.646, 9.593, 16.63], [2.09, 2.799, 20.329], [4.75, 9.691, 20.004], [8.682, 4.428, 22.154], [7.3, 2.767, 20.263], [2.322, 2.684, 22.438], [6.154, 0.931, 21.954], [-0.218, 0.144, 18.018], [4.907, 4.433, 23.542], [8.671, 2.824, 18.421], [6.152, 4.433, 21.955], [7.29, 6.14, 20.322], [0.905, 0.934, 21.953], [8.683, 7.931, 22.151], [5.859, 8.011, 19.861], [2.194, 7.901, 18.441], [-0.674, 4.584, 18.337], [5.956, 0.982, 19.768], [4.536, 4.359, 18.104], [3.433, 7.934, 22.152], [9.015, 9.679, 23.965], [0.569, 0.759, 19.948], [-0.463, 6.186, 20.254], [3.212, 6.081, 18.464], [2.028, 9.673, 20.253], [1.044, 1.014, 16.651], [5.445, 9.028, 15.003], [6.605, 1.277, 15.725], [7.214, 7.698, 18.292], [5.907, 5.46, 10.023], [6.294, 8.322, 16.531], [1.709, 6.971, 15.251], [4.224, 4.061, 15.51], [0.452, 0.547, 14.857], [6.822, 6.938, 15.379], [2.018, 5.916, 13.665], [2.25, 10.027, 16.665], [5.798, 8.931, 12.328], [4.805, 8.358, 17.801], [-0.448, 2.535, 19.845], [2.008, 1.053, 18.575], [2.052, 6.138, 20.264], [5.996, 7.624, 13.632], [10.342, 3.86, 14.999], [7.135, 6.57, 12.628]]}, "run_times": ["melt and quench of 2 cells with the learned potential PET-MAD, 64 runs (164 atoms): 2,117 to 5,622 s each on 4 vCPUs (AMD EPYC, Intel Xeon).", "r²SCAN relaxation, 128 runs (164 atoms): 115 to 777 s each on 16 vCPUs (AMD EPYC, Intel Xeon).", "HSE06 single point, 4 runs (164 atoms): 643 to 810 s each on 16 vCPUs (AMD EPYC)."]}